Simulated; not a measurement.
{"formula": "Ba4CaMg", "space_group": "P4/mmm", "property": "orbital make-up of the electronic states", "method": {"name": "r²SCAN, with Löwdin's projections of the states", "program": "our DFT code", "known_error": "In our tests on 61 crystals, our DFT code and VASP agreed within 0.05 eV on a centre and 1 point on a share nine times in ten, but another choice of orbitals often changes a share by 10 to 60% of itself, and typically moves a centre by 0.1 eV, or by 0.3 for an early metal's d and 0.7 for a metal's p."}, "notes": ["Our DFT code projects the states on free atoms' orbitals, made orthogonal by Löwdin's method, and our own script averages over energy, so counts and shares are approximate.", "A shell's centre is the mean energy of the middle 80% of its filled states, over all its element's atoms, and its marks are the means around their 10% and 90% points. Its count includes its share of the bonds, so a formally empty shell has one too.", "Energies are from the Fermi level, and states are counted down to −17 eV. A shell may have gaps between its marks, so its centre is a mean and needn't be a level. Weight in a distant band can pull a mark far out, and the centre too.", "Densities of states are of both spins, and are converged to about 5%, except beside narrow peaks and in dips. Those at the Fermi level are averaged over about 0.1 eV, so beside a steep edge they take in its tail.", "The rest of the states lies in shells that aren't named, such as most elements' outer s, or in no orbital, as between the atoms. Most metals' empty p shells aren't projected on, so their neighbours' counts and shares take in part of that weight.", "The empty d shells of Ba and Ca are projected on for the shares, and not for the counts.", "The d shells of Ba and Ca are wide enough to take in part of the neighbours' states, so their weight at the Fermi level can be too high.", "These states are calculated without spin–orbit coupling, which would split Ba 5p."], "caution": "The crystal's structure or ground state is in some doubt; see the notes after the results.", "values": {"filled_shells": {"Ba 5p": {"electrons_per_atom": 6.0, "centre_eV": -14.61, "lower_mark_eV": -14.8, "upper_mark_eV": -14.4}}, "states_at_the_fermi_level_per_eV_per_atom": 0.95, "mean_states_per_eV_per_atom_in_ranges_from_the_fermi_level": {"−1.5 to 0 eV": 0.9, "−0.3 to 0 eV": 0.98, "0 to 0.3 eV": 1.08, "0 to 1.5 eV": 1.59}, "shares_at_the_fermi_level_percent": {"Ba 5d": 66, "Ca 3d": 9, "the rest": 25}, "states_at_the_fermi_level_per_eV_per_atom_of_its_element": {"Ba 5d": 0.94, "Ca 3d": 0.52}}, "structure": {"cell": {"a": 4.433, "c": 16.691}, "sites": [["Ba", "2g", 0, 0, 0.3739], ["Ba", "2h", 0.5, 0.5, 0.1678], ["Ca", "1a", 0, 0, 0], ["Mg", "1d", 0.5, 0.5, 0.5]], "relaxed_in": "r²SCAN", "starting_structure": "a calculated one from the Alexandria database"}, "ground_state": {"method": "r²SCAN", "program": "our DFT code", "energy_above_hull_meV_per_atom": 22, "magnetic_order": "antiferromagnetic"}, "notes_on_the_results": {"notes": ["Within 1.5 eV of the Fermi level the density of states, per eV and atom and averaged over about 0.1 eV, is highest (1.94) at +1.30 eV. Within 1.5 eV of the Fermi level it is lowest (0.44) at the lower end of that range.", "The remaining notes are on the crystal's structure and ground state.", "DFT often gives a metal weak moments that the real one lacks, so this one's may not be real.", "In its magnetic order, a distortion shifts atoms by up to 0.02 Å, which is averaged out in the structure that is given."]}, "run_times": {"this_property": ["Our DFT code, r²SCAN single point with density of states, 4 runs (12 atoms, 96 k-points, 480-point k-mesh for the density of states, spin-polarised): 3.3 to 7.9 min each on 16 vCPUs (AMD EPYC), summing to 21 min.", "Our DFT code, r²SCAN single point with density of states, 2 runs (12 atoms, 336 k-points, 480-point k-mesh for the density of states, spin-polarised): 10 to 11 min each on 32 vCPUs (AMD EPYC).", "Together these used 17 vCPU-hours.", "Of these, the runs added for the analysis of the shells (methods run: r²SCAN) used 8.3 vCPU-hours.", "Of these, the runs added for the analysis of the Fermi level (methods run: r²SCAN) used 8.6 vCPU-hours.", "A calculation may also rest on runs that weren't added for it."]}}